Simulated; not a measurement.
{"material": "amorphous As₃₁Se₅₂Te₁₇", "nominal_atomic_percent": {"As": 31.0, "Se": 52.0, "Te": 17.0}, "how_its_cells_were_made": "A learned potential (a NEP) cooled 6 melts of about 100 atoms (starting temperature 1200 K) at 0.7 K/ps, under 0.3 GPa, and another, PET-MAD, annealed them. VASP, in r²SCAN+rVV10 without spin, then relaxed each glass's atoms and volume at 0 K. The melts were cooled under a load, which was chosen to bring six trial glasses near their measured densities. So fast a quench leaves more disorder than a real glass has, and the composition may really crystallise or unmix.", "cell": "Number 2 of 5. One cell's values scatter about the glass's.", "atoms_in_the_cell": {"As": 32, "Se": 53, "Te": 17}, "structure": {"method": "A learned potential's quench, last relaxed in r²SCAN+rVV10 by our DFT code.", "cubic_cell_side_angstrom": 14.614, "positions_angstrom": {"As": [[4.24, 13.55, 0.04], [0.97, 5.82, 2.44], [10.28, 11.6, 10.23], [5.57, 10.2, 4.05], [9.5, 11.76, 2.4], [4.99, 12.97, 10.83], [0.21, 7.49, 7.55], [10.36, 8.27, 1.54], [4.21, 12.24, 7.21], [7.46, 3.34, 9.25], [12.65, 1.81, 8.25], [13.17, 8.45, 3.51], [11.42, 8.82, 11.91], [10.19, 1.45, 14.01], [11.22, 5.21, 14.61], [6.35, 4.49, 3.97], [2.54, 2.49, 1.69], [1.68, 1.31, 8.12], [1.26, 12.37, 12.79], [2.6, 0.32, 4.75], [4.02, 11.8, 2.95], [13.32, 5.66, 11.49], [0.89, 3.56, 10.67], [6.93, 7.75, 2.11], [11.3, 1.87, 4.96], [9.45, 12.92, 5.61], [13.32, 4.59, 5.88], [6.6, 13.07, 7.37], [5.48, 6.81, 6.4], [6.43, 3.74, 12.43], [0.35, 0.61, 11.14], [8.1, 7.34, 13.23]], "Se": [[3.32, 7.76, 13.95], [13.31, 6.25, 13.85], [0.82, 8.99, 3.34], [1.58, 13.9, 9.59], [3.53, 11.68, 13.3], [4.67, 13.7, 4.3], [10.5, 1.45, 7.23], [9.8, 5.74, 12.67], [7.83, 2.58, 4.05], [1.45, 14.32, 2.05], [9.11, 9.24, 14.33], [0.36, 3.51, 1.99], [9.37, 9.48, 3.38], [9.02, 12.66, 12.11], [11.64, 1.99, 10.49], [11.08, 4.3, 5.0], [12.31, 11.05, 11.51], [14.55, 12.52, 4.82], [12.9, 7.07, 6.23], [12.97, 4.21, 8.25], [5.72, 12.08, 1.24], [3.69, 0.92, 6.94], [8.47, 2.98, 0.24], [3.53, 8.61, 11.84], [4.62, 2.12, 12.73], [2.87, 2.88, 9.5], [13.18, 6.13, 2.72], [10.5, 0.19, 1.41], [4.2, 11.16, 9.38], [0.19, 9.85, 7.84], [9.53, 9.33, 10.45], [12.04, 3.04, 13.97], [12.36, 9.6, 1.4], [7.61, 11.18, 8.43], [7.2, 7.56, 7.97], [4.6, 10.03, 6.25], [1.21, 3.33, 13.09], [7.85, 12.85, 3.79], [5.8, 4.78, 10.31], [8.12, 2.37, 11.39], [1.84, 5.31, 4.69], [1.32, 0.16, 13.27], [11.18, 12.42, 4.01], [5.78, 4.43, 6.31], [3.37, 2.47, 3.96], [7.84, 6.42, 3.93], [6.88, 6.12, 0.34], [3.52, 6.77, 7.79], [6.37, 14.33, 9.36], [12.4, 7.45, 10.19], [13.63, 1.68, 5.41], [9.4, 4.74, 9.32], [0.4, 11.54, 0.29]], "Te": [[9.11, 10.41, 6.48], [12.47, 13.26, 0.54], [1.26, 6.2, 10.81], [6.82, 11.46, 12.2], [14.37, 9.24, 13.74], [12.44, 14.36, 11.31], [3.08, 5.18, 13.21], [13.0, 12.94, 6.78], [3.96, 4.72, 1.27], [1.09, 9.55, 11.31], [7.09, 1.57, 1.83], [4.4, 8.14, 2.78], [13.73, 14.22, 2.93], [6.14, 0.1, 13.22], [9.12, 6.07, 7.19], [2.17, 7.68, 5.63], [12.22, 10.37, 7.39]]}}, "density": {"method": "The volume that VASP's r²SCAN+rVV10 gave after the learned potential's quench.", "known_error": "It was about 4% under the measured density in 32 chalcogenide glasses and films.", "g_per_cm3": 4.66}, "thermal_conductivity": {"method": "Calculated by the harmonic theory of Allen and Feldman, in r²SCAN+rVV10 without spin, by our plane-wave PAW DFT code. That relaxed the cell's atoms again at its volume, to 0.003 eV/Å, and found its force constants by perturbation theory, at 300 eV and Γ. They were interpolated to 4×4×4 wavevectors, with the long-ranged forces of the Born charges. A mode's diffusivity sums its couplings to the others by the heat flux, and we gave that sum's delta function a Gaussian's standard deviation of 0.34 meV, which is four spacings of the lower half of the modes. The modes have Bose–Einstein statistics, and the structure is frozen at every temperature. Anharmonicity, the long free paths of sound waves, any electrons' heat and a film's interfaces are left out.", "known_error": "It usually reads low, and it failed its check on changes. For about 35 chalcogenide glasses and films at room temperature, it gave a median of about 0.75 of the measured value, and 0.6 to 1.15 for eight in ten. Most bulk selenides read about 0.7, as did Ge₂Sb₂Te₅, the best-measured film, while one laboratory's films and two Te-rich glasses mostly read high. It followed the changes among bulk Ge–Ga–Se glasses, but among like tellurides it did worse than assuming none. Other temperatures are unchecked, and many such glasses soften or crystallise below 600 K.", "at_300_k_w_per_m_k": 0.146, "along_x_y_and_z_at_300_k_w_per_m_k": [0.132, 0.154, 0.152], "by_temperature_w_per_m_k": {"100 K": 0.134, "150 K": 0.141, "200 K": 0.144, "250 K": 0.145, "300 K": 0.146, "400 K": 0.147, "500 K": 0.147, "600 K": 0.148}}, "dielectric_response": {"method": "Perturbation theory in r²SCAN+rVV10 by our DFT code, on one shifted k-point, with the ions' part from the harmonic modes at Γ. One soft mode can dominate that part in a cell.", "known_error": "These weren't checked against measurements, and defect levels in a quenched cell's gap can inflate them. In 99 chalcogenide cells the electronic constant was a median 6% above that of a method in VASP, and the static one 9%. In this cell, the program warned that the k-points may be too few for this response.", "electronic_dielectric_constant": 11.6, "static_dielectric_constant": 19.0, "mean_born_charges_e": {"As": 1.9, "Se": -1.35, "Te": 0.64}}, "notes_on_the_results": {"remarks": ["One melt gave no relaxation. The relaxation stalled."]}, "run_times": ["r²SCAN+rVV10 relaxation, perturbation theory with a field and Allen–Feldman sums in our DFT code (102 atoms): 1,218 s on 16 vCPUs (AMD EPYC)."]}